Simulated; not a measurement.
{"reaction": "GeMe3(NHiPr) → GeHMe3 + HN=CMe2", "what": "β-Hydride elimination from NHiPr in (isopropylamino)trimethylgermane, in the gas", "ligands": {"Me": "methyl", "NHiPr": "isopropylamido"}, "about": "Each species is calculated as one uncharged molecule in vacuum, in its lowest form found, whatever its form in a real solid, liquid or vapour. Molecules are chosen to fill series, and some have never been made.", "series": ["β-Hydride elimination from NHiPr in MMe3(NHiPr), in the gas", "β-Hydride elimination from X in GeMe3X, in the gas"], "method": {"program": "The DFT code, in Gaussian basis sets, with all electrons and scalar relativity (X2C).", "structures": "Shapes, conformers and spins were searched with the learned potential OrbMol-v2. The lowest few of each spin were then relaxed in PBE0-D3(BJ), which also gave the harmonic vibrations. That used x2c-TZVPPall on C and H, and the energies' basis on other atoms.", "energies": "Single points on those structures, each with a search for lower electronic states, in x2c-TZVPPall (quadruple zeta from K on) with added diffuse functions, and with no counterpoise correction. Open shells are unrestricted, and so is a singlet where that lowers it. Each species has the spin that is lowest in ωB97M-V, which is the main method. ωB97M(2) is a double hybrid.", "CCSD(T)": "On restricted Hartree–Fock orbitals, in x2c-TZVPPall, plus MP2's change on going to x2c-QZVPPall with added diffuse functions. Hf to Hg instead have cc-pwCVTZ-PP and cc-pwCVQZ-PP, with core potentials. The valence is correlated, with any shells just under it, and the rest is frozen. It isn't extrapolated to a complete basis.", "thermal_terms": "An ideal gas at 1 bar, of rigid rotors with PBE0-D3(BJ)'s unscaled harmonic vibrations. The entropy of modes under about 100 cm⁻¹ is damped by Grimme's formula. Only one conformer counts, so entropies and free energies of floppy molecules are rough. All the methods share these terms, and the spin–orbit shift.", "charges_and_bond_orders": "Intrinsic charges and spin populations come from the DFT code's own form of intrinsic atomic orbitals, and bond orders are Wiberg–Mayer indices in similar orbitals.", "spin_orbit_coupling": "Only degenerate radicals' first-order lowering is counted, from their PBE0 orbitals, or for a free atom from the DFT code's built-in PBE atom."}, "check_against_measurements": "This kind of step is unchecked, as the check had no such case. On 16 measured enthalpies of reductive elimination (of H2, CH4, SiH4 or a halogen, mostly from groups 13 and 14), ωB97M-V is off by a mean of 11 kJ/mol (3.7%), and passes the marks that were set beforehand.", "check_of_the_search": "Of 139 random reactions that were searched again, with 2.5 times the effort and other random starts, 0 of 263 species and 2 of 32 saddles came out over 4 kJ/mol lower. The largest fall in a barrier was 41 kJ/mol (13%). The reaction enthalpies moved by a mean of 0.1 kJ/mol (0.04%). That leaves out 1 whose repeat hadn't ended.", "products_less_reactants": {"enthalpy_at_298_K_kJ_per_mol": {"ωB97M-V": 87.2, "PBE0-D3(BJ)": 92.2, "r²SCAN-D4": 84.6, "ωB97M(2)": 89.7, "CCSD(T)": 89.2}, "agreement": "The 5 values agree on its sign. They span 8 kJ/mol, or 9% of ωB97M-V's.", "its_parts_kJ_per_mol": {"ωB97M-V electronic energy": 101.7, "spin–orbit shift": 0.0, "PBE0-D3(BJ) zero-point energy": -15.3, "heating to 298 K": 0.8}, "PBE0-D3(BJ)_entropy_at_298_K_J_per_mol_K": 166, "ωB97M-V_Gibbs_energy_at_1_bar_kJ_per_mol": {"298 K": 38, "500 K": 2, "700 K": -33}, "D3(BJ)_dispersion's_part_of_PBE0's_value_kJ_per_mol": 15.5}, "barrier": {"path": "One step, in the reactant's spin, in which a hydrogen moves from the ligand's β carbon to the centre, through a four-membered ring. No other mechanism was searched, and one may be faster.", "search": "It's the lowest found in 16 tries with the learned potential OrbMol-v2, refined in PBE0-D3(BJ). It was followed downhill to both sides in PBE0-D3(BJ) too.", "check_against_measurements": "This reaction counts as unchecked, as the check had too few cases like it. A check on 9 measured activation energies (of β-hydride elimination from alkyls of B, Al and Ga, and of the decay of SiH4, Si2H6 and GeH4) missed its marks, as only 5 gave a saddle in PBE0. With ωB97M-V added for such saddles, 9 of the same cases give one, and ωB97M-V is off by a mean of 10 kJ/mol (6.3%), and most on Si2H6, whose saddle lies under its products. Its changes between like molecules are 83% off, and too few are clear for a verdict.", "from_the_separate_reactants_to_the_saddle_without_tunnelling": {"enthalpy_at_298_K_kJ_per_mol": {"ωB97M-V": 292.9, "PBE0-D3(BJ)": 283.9, "r²SCAN-D4": 273.7, "ωB97M(2)": 297.0, "CCSD(T)": 297.6}, "agreement": "The 5 values agree on its sign. They span 24 kJ/mol, or 8% of ωB97M-V's.", "its_parts_kJ_per_mol": {"ωB97M-V electronic energy": 309.3, "spin–orbit shift": 0.0, "PBE0-D3(BJ) zero-point energy": -15.0, "heating to 298 K": -1.4}, "PBE0-D3(BJ)_entropy_at_298_K_J_per_mol_K": -13, "ωB97M-V_Gibbs_energy_at_1_bar_kJ_per_mol": {"298 K": 297, "500 K": 299, "700 K": 300}, "D3(BJ)_dispersion's_part_of_PBE0's_value_kJ_per_mol": -3.2}, "saddle_in_PBE0-D3(BJ)": {"imaginary_wavenumber_cm⁻¹": 758, "breaking": [{"bond": "C–H", "length_Å": 1.389, "order": 0.42}, {"bond": "Ge–N", "length_Å": 2.309, "order": 0.25}], "forming": [{"bond": "Ge–H", "length_Å": 1.743, "order": 0.35}], "moving_hydrogen's_intrinsic_charge_e": -0.07, "centre's_intrinsic_charge_e": 1.12, "atoms_Å": "Ge 0.000 0.000 0.000; C -1.624 0.555 -1.018; H -2.455 -0.111 -0.767; H -1.441 0.490 -2.092; H -1.906 1.579 -0.770; C -0.385 0.403 1.859; H -0.080 1.425 2.086; H 0.147 -0.281 2.516; H -1.461 0.322 2.023; C 0.350 -1.804 -0.615; H 1.027 -2.303 0.072; H -0.601 -2.336 -0.697; H 0.810 -1.776 -1.603; C 2.384 2.596 0.054; C 2.113 1.172 -0.374; C 2.638 0.848 -1.754; N 2.240 0.164 0.536; H 3.455 2.667 0.272; H 1.838 2.842 0.965; H 2.135 3.323 -0.721; H 0.788 1.366 -0.743; H 2.383 -0.172 -2.034; H 2.274 1.544 -2.511; H 3.729 0.910 -1.705; H 2.260 0.559 1.471"}}, "rates": {"method": "Transition-state theory for this one path, with no tunnelling or recrossing. It's capped where the step or its reverse would outrun the collisions of hard spheres 5 Å across. It's the forward rate alone, in the high-pressure limit, so a small molecule at a reactor's pressure can be far slower, and a surface far faster. The rates aren't checked against measurements, and an error of 10 kJ/mol changes one 8-fold at 300 °C. The methods share their entropies, whose error can be tenfold too, and isn't in the spread.", "200 °C": {"log10_of_the_rate_per_s": {"ωB97M-V": -19.9, "PBE0-D3(BJ)": -18.9, "r²SCAN-D4": -17.8, "ωB97M(2)": -20.4, "CCSD(T)": -20.5}, "spread_across_methods_in_powers_of_ten": 2.6, "in_ωB97M-V": {"set_by": "the saddle", "ΔH_kJ_per_mol": 293, "log10_of_the_prefactor_of_exp(−ΔH/RT)_per_s": 12.4}}, "300 °C": {"log10_of_the_rate_per_s": {"ωB97M-V": -14.2, "PBE0-D3(BJ)": -13.4, "r²SCAN-D4": -12.4, "ωB97M(2)": -14.6, "CCSD(T)": -14.6}, "spread_across_methods_in_powers_of_ten": 2.2, "in_ωB97M-V": {"set_by": "the saddle", "ΔH_kJ_per_mol": 292, "log10_of_the_prefactor_of_exp(−ΔH/RT)_per_s": 12.5}}, "400 °C": {"log10_of_the_rate_per_s": {"ωB97M-V": -10.1, "PBE0-D3(BJ)": -9.4, "r²SCAN-D4": -8.6, "ωB97M(2)": -10.4, "CCSD(T)": -10.5}, "spread_across_methods_in_powers_of_ten": 1.9, "in_ωB97M-V": {"set_by": "the saddle", "ΔH_kJ_per_mol": 292, "log10_of_the_prefactor_of_exp(−ΔH/RT)_per_s": 12.6}}}, "species": [{"species": "GeMe3(NHiPr)", "name": "(isopropylamino)trimethylgermane", "formula": "C6H17GeN", "spin": "singlet", "starts_relaxed": {"by the learned potential": 32, "by DFT, until clearly higher": 3}, "in_PBE0-D3(BJ)": {"bonds_to_the_centre": [{"ligand": "Me", "count": 2, "distances_Å": {"Ge–C": 1.947}, "bond_order": 0.89, "relaxed_force_constant_N_per_m": 260, "ligand's_intrinsic_charge_e": -0.26}, {"ligand": "Me", "count": 1, "distances_Å": {"Ge–C": 1.957}, "bond_order": 0.86, "relaxed_force_constant_N_per_m": 246, "ligand's_intrinsic_charge_e": -0.27}, {"ligand": "NHiPr", "count": 1, "distances_Å": {"Ge–N": 1.841}, "bond_order": 0.87, "relaxed_force_constant_N_per_m": 313, "ligand's_intrinsic_charge_e": -0.34}], "angles_degrees": {"C–Ge–C": [109, 110, 112], "C–Ge–N": [106, 107, 113]}, "centre's_charge_e": {"intrinsic": 1.12, "Bader": 1.77}, "dipole_moment_D": 0.67, "highest_filled_level_eV": -6.19, "orbital_gap_eV": 5.9, "zero_point_energy_kJ_per_mol": 578.2, "entropy_at_298_K_J_per_mol_K": 478, "strongest_harmonic_infrared_bands_[cm⁻¹,km/mol]": [[508, 60], [835, 148], [1199, 74], [3037, 57], [3111, 60]], "atoms_Å": "Ge 0.000 0.000 0.000; C 0.616 0.028 1.846; H -0.228 -0.100 2.524; H 1.328 -0.780 2.024; H 1.111 0.974 2.071; C 1.526 0.312 -1.185; H 1.973 1.285 -0.972; H 1.216 0.294 -2.231; H 2.290 -0.452 -1.036; C -1.388 1.323 -0.316; H -2.242 1.135 0.335; H -1.010 2.326 -0.114; H -1.723 1.288 -1.354; C 0.478 -3.202 -1.709; C -0.031 -2.864 -0.312; C -0.842 -4.019 0.259; N -0.804 -1.634 -0.267; H 1.081 -4.112 -1.707; H 1.081 -2.390 -2.116; H -0.367 -3.365 -2.385; H 0.839 -2.717 0.340; H -0.264 -4.946 0.272; H -1.734 -4.189 -0.350; H -1.168 -3.791 1.274; H -1.535 -1.628 -0.965"}}, {"species": "GeHMe3", "name": "trimethylgermane", "formula": "C3H10Ge", "spin": "singlet", "starts_relaxed": {"by the learned potential": 16, "by DFT, until clearly higher": 1}, "in_PBE0-D3(BJ)": {"bonds_to_the_centre": [{"ligand": "H", "count": 1, "distances_Å": {"Ge–H": 1.539}, "bond_order": 0.93, "relaxed_force_constant_N_per_m": 255, "ligand's_intrinsic_charge_e": -0.12}, {"ligand": "Me", "count": 3, "distances_Å": {"Ge–C": 1.95}, "bond_order": 0.93, "relaxed_force_constant_N_per_m": 259, "ligand's_intrinsic_charge_e": -0.25}], "angles_degrees": {"C–Ge–C": [110], "C–Ge–H": [109]}, "centre's_charge_e": {"intrinsic": 0.86, "Bader": 1.55}, "dipole_moment_D": 0.51, "highest_filled_level_eV": -8.25, "orbital_gap_eV": 8.06, "zero_point_energy_kJ_per_mol": 308.7, "entropy_at_298_K_J_per_mol_K": 348, "strongest_harmonic_infrared_bands_[cm⁻¹,km/mol]": [[601, 93], [845, 185], [863, 59], [2094, 179], [3147, 56]], "atoms_Å": "Ge 0.000 0.000 0.000; H 0.802 0.991 -0.862; C -1.352 0.980 1.007; H -0.884 1.719 1.659; H -1.932 0.293 1.624; H -2.035 1.498 0.332; C -0.859 -1.306 -1.164; H -1.434 -2.017 -0.569; H -0.113 -1.858 -1.738; H -1.536 -0.812 -1.862; C 1.216 -0.905 1.227; H 0.664 -1.613 1.847; H 1.983 -1.451 0.678; H 1.708 -0.184 1.881"}}, {"species": "HN=CMe2", "name": "2-propanimine", "formula": "C3H7N", "smiles": "CC(C)=N", "spin": "singlet"}], "run_times": ["search over shapes, conformers and spins, with the learned potential OrbMol-v2, 3 runs (11 to 25 atoms): 27 to 184 s each on 4 vCPUs (AMD EPYC).", "PBE0-D3(BJ) relaxations and vibrations, in the DFT code (25 atoms): 351 s on 8 vCPUs (AMD EPYC).", "single points in four functionals, with PBE0's charges and bond orders, in the DFT code, 2 runs (25 atoms): 191 to 201 s each on 8 vCPUs (AMD EPYC).", "PBE0-D3(BJ) relaxations and vibrations, in the DFT code, 2 runs (11 to 14 atoms): 34 to 91 s each on 4 vCPUs (AMD EPYC).", "single points in four functionals, with PBE0's charges and bond orders, in the DFT code, 2 runs (11 to 14 atoms): 56 to 69 s each on 4 vCPUs (AMD EPYC).", "CCSD(T) in a triple-zeta basis, and MP2 in a quadruple-zeta one, in the DFT code, 2 runs (25 atoms): 490 to 602 s each on 32 vCPUs (AMD EPYC).", "CCSD(T) in a triple-zeta basis, and MP2 in a quadruple-zeta one, in the DFT code (14 atoms): 48 s on 16 vCPUs (AMD EPYC).", "CCSD(T) in a triple-zeta basis, and MP2 in a quadruple-zeta one, in the DFT code (11 atoms): 25 s on 8 vCPUs (AMD EPYC).", "search for the saddle point, with the learned potential OrbMol-v2 (25 atoms): 461 s on 4 vCPUs (AMD EPYC).", "PBE0-D3(BJ) saddle search and vibrations, in the DFT code (25 atoms): 658 s on 8 vCPUs (AMD EPYC)."]}